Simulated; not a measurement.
{"formula": "Sc11Ag4In9", "space_group": "Cmmm", "property": "orbital make-up of the electronic states", "method": {"name": "r²SCAN, with Löwdin's projections of the states", "program": "our DFT code", "known_error": "In our tests on 61 crystals, our DFT code and VASP agreed within 0.05 eV on a centre and 1 point on a share nine times in ten, but another choice of orbitals often changes a share by 10 to 60% of itself, and typically moves a centre by 0.1 eV, or by 0.3 for an early metal's d and 0.7 for a metal's p."}, "notes": ["Our DFT code projects the states on free atoms' orbitals, made orthogonal by Löwdin's method, and our own script averages over energy, so counts and shares are approximate.", "A shell's centre is the mean energy of the middle 80% of its filled states, over all its element's atoms, and its marks are the means around their 10% and 90% points. Its count includes its share of the bonds, so a formally empty shell has one too.", "Energies are from the Fermi level, and states are counted down to −12 eV, or −17 for Sc 3d, In 5s and In 5p. A shell may have gaps between its marks, so its centre is a mean and needn't be a level. Weight in a distant band can pull a mark far out, and the centre too.", "Densities of states are of both spins, and are converged to about 5%, except beside narrow peaks and in dips. Those at the Fermi level are averaged over about 0.1 eV, so beside a steep edge they take in its tail.", "The rest of the states lies in shells that aren't named, such as most elements' outer s, or in no orbital, as between the atoms. Most metals' empty p shells aren't projected on, so their neighbours' counts and shares take in part of that weight.", "The d shell of Sc is wide enough to take in part of the neighbours' states, so its weight in the filled states and at the Fermi level can be too high.", "These states are calculated without spin–orbit coupling, which would split In 5p.", "The remaining notes are on the crystal's structure and ground state.", "r²SCAN can give a metal moments that are too large, or that the real one lacks, and can choose the wrong order."], "caution": "The crystal's structure or ground state is in some doubt; see the notes after the results.", "structure": {"cell": {"a": 14.132, "b": 21.276, "c": 3.446}, "sites": [["Sc", "2a", 0, 0, 0], ["Sc", "4g", 0.3017, 0, 0], ["Sc", "4i", 0, 0.1595, 0], ["Sc", "4i", 0, 0.3683, 0], ["Sc", "8p", 0.2355, 0.1753, 0], ["Ag", "8q", 0.1525, 0.3992, 0.5], ["In", "2c", 0.5, 0, 0.5], ["In", "8q", 0.107, 0.2619, 0.5], ["In", "8q", 0.1411, 0.0737, 0.5]], "relaxed_in": "r²SCAN", "starting_structure": "a calculated one from the Alexandria database"}, "values": {"filled_shells": {"Sc 3d": {"electrons_per_atom": 1.9, "centre_eV": -1.7, "lower_mark_eV": -5.3, "upper_mark_eV": -0.2}, "Ag 4d": {"electrons_per_atom": 9.7, "centre_eV": -5.81, "lower_mark_eV": -6.3, "upper_mark_eV": -5.2}, "In 5s": {"electrons_per_atom": 1.2, "centre_eV": -6.01, "lower_mark_eV": -8.0, "upper_mark_eV": -2.8}, "In 5p": {"electrons_per_atom": 2.6, "centre_eV": -2.6, "lower_mark_eV": -6.0, "upper_mark_eV": -0.8}}, "states_at_the_fermi_level_per_eV_per_atom": 0.58, "mean_states_per_eV_per_atom_in_ranges_from_the_fermi_level": {"−1.5 to 0 eV": 0.55, "−0.3 to 0 eV": 0.58, "0 to 0.3 eV": 0.65, "0 to 1.5 eV": 0.95}, "shares_at_the_fermi_level_percent": {"Sc 3d": 71, "In 5p": 15, "Ag 4d": 2, "In 5s": 2, "the rest": 10}, "states_at_the_fermi_level_per_eV_per_atom_of_its_element": {"Sc 3d": 0.9, "Ag 4d": 0.069, "In 5s": 0.03, "In 5p": 0.24}}, "ground_state": {"method": "r²SCAN", "program": "our DFT code", "energy_above_hull_meV_per_atom": 23, "magnetic_order": "ferrimagnetic", "kind_of_order_is_decided_in_this_method": false}, "notes_on_the_results": {"notes": ["Within 1.5 eV of the Fermi level the density of states, per eV and atom and averaged over about 0.1 eV, is highest (1.49) at the upper end of that range. Within 1.5 eV of the Fermi level it is lowest (0.49) at −0.55 eV.", "The remaining notes are on the crystal's structure and ground state.", "The magnetic order is undecided, since the lowest states are too close to rank with confidence."]}, "run_times": {"this_property": ["Our DFT code, r²SCAN single point with density of states, 2 runs (48 atoms, 360-point k-mesh for the density of states, spin-polarised): 15 min (45 k-points) and 69 min (200 k-points) on 16 vCPUs (AMD EPYC)."]}}